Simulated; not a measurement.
{"formula": "Ba3ZnGe2O8", "space_group": "P-3m1", "property": "Bader charges", "method": {"name": "r²SCAN, with Bader's analysis of the density", "program": "our DFT code", "known_error": "In our tests on over 100 crystals, our DFT code's and VASP's mean charges of an element differed by 0.01 e in the median, and by about 0.3 e at most, in perchlorates, where our DFT code's match a calculation with all the electrons."}, "notes": ["Sites are numbered by element in the order of the structure's list, and are given only where an element's atoms differ by 0.05 e or more.", "A Bader charge is not an oxidation state: in a salt it's usually smaller, and in an alloy it also counts how the atoms share the space.", "Our own script averages the atoms' charges, and gives any maximum of the density on a bond between two like atoms of a non-metal or metalloid to those atoms.", "The remaining notes are on the crystal's structure and ground state.", "The gap in r²SCAN is typically 20 to 30% too narrow, by our tests."], "values": {"mean_charges_e": {"Ba": 1.6, "Zn": 1.42, "Ge": 2.37, "O": -1.37}, "charges_of_unlike_sites_e": {"Ba1": 1.65, "Ba2": 1.58}, "mean_basin_volumes_Å3": {"Ba": 22.9, "Zn": 8.9, "Ge": 7.7, "O": 14.6}}, "structure": {"cell": {"a": 5.727, "c": 7.393}, "sites": [["Ba", "1a", 0, 0, 0], ["Ba", "2d", "1/3", "2/3", 0.342], ["Zn", "1b", 0, 0, 0.5], ["Ge", "2d", "1/3", "2/3", 0.7744], ["O", "2d", "1/3", "2/3", 0.0066], ["O", "6i", 0.1687, 0.8313, 0.6803]], "relaxed_in": "r²SCAN", "starting_structure": "a calculated one from the Alexandria database"}, "ground_state": {"method": "r²SCAN", "program": "our DFT code", "energy_above_hull_meV_per_atom": 42, "magnetic_order": "none"}, "run_times": {"this_property": ["Our DFT code, r²SCAN single point with Bader charges (14 atoms, 240 k-points): 16 s on 4 vCPUs (AMD EPYC)."]}}